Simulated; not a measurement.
{"formula": "BaSe2F10", "space_group": "C2/c", "property": "refractive index and optical absorption", "method": {"name": "r²SCAN+rVV10 by independent particles, moved to HSE06's gap, without excitons, local fields, phonons or spin–orbit coupling", "program": "dft", "known_error": "In our tests on 54 crystals with direct gaps over 1.2 eV, it missed the refractive index measured below the gap by 3% on average, while Abbe numbers were about a quarter too high, and absorption near the edge was often only half the measured."}, "notes": ["Local fields would lower the index and the absorption most for light polarised perpendicular to its layers. In our tests on four layered semiconductors, that index less the one within the layers was 0.2 to 0.6 too high, so a large birefringence may be half the real one, and a small one many times too small or of the wrong sign.", "The onsets rest on HSE06's gap, which is too narrow in such halides, and leave out excitons, which lower a real edge and so take back part of that error. In our tests on five, that gap lay from 1.5 eV under the measured edge of absorption to 0.3 above it.", "Coordinates of k are in the reciprocal axes of the conventional cell.", "The remaining notes are on the crystal's structure and ground state.", "The gap of a halide in r²SCAN+rVV10 is typically 25 to 35% too narrow, by our tests."], "structure": {"cell": {"a": 16.616, "b": 4.703, "c": 10.054, "beta": 112.97}, "sites": [["Ba", "4e", 0, 0.0431, 0.25], ["Se", "8f", 0.1563, 0.4237, 0.5705], ["F", "8f", 0.058, 0.2469, 0.5496], ["F", "8f", 0.0783, 0.4422, 0.8786], ["F", "8f", 0.112, 0.2989, 0.1521], ["F", "8f", 0.1699, 0.0979, 0.4744], ["F", "8f", 0.1985, 0.2433, 0.7399]], "relaxed_in": "r²SCAN+rVV10", "starting_structure": "a guess, made by putting other elements into another crystal's structure, and relaxing or resizing it with learned potentials"}, "values": {"refractive_index_at_long_wavelengths": 1.63, "electronic_permittivity": 2.66, "refractive_index_at_589_nm": 1.65, "refractive_index_at_589_nm_by_polarisation": {"at 4° from a": 1.59, "along b": 1.66, "nearly perpendicular to the ab plane": 1.7}, "birefringence_at_long_wavelengths": 0.107, "birefringence_at_589_nm": 0.113, "abbe_number": 52, "onset_of_direct_absorption_at_1_per_μm_eV": 6.55, "onset_above_band_gap_eV": 0.12, "onset_of_direct_absorption_at_10_per_μm_eV": 6.69, "direct_absorption_at_589_nm_per_μm": 0, "efficiency_of_an_ideal_solar_cell_0.5_μm_thick_by_direct_absorption_percent": 0.0}, "ground_state": {"method": "r²SCAN+rVV10", "program": "dft", "energy_above_hull_meV_per_atom": 0, "magnetic_order": "none"}, "notes_on_the_results": {"notes": ["Every transition is moved up by 1.16 eV, which makes the least direct gap 6.54 eV, as in HSE06. The band gap in HSE06 is 6.42 eV, and without phonons nothing is absorbed between the two.", "The transition across r²SCAN+rVV10's least direct gap, at a point near k = (0.78, 0.3, −0.16), is weak: its Kane energy 2|p|²/m is 0.16 eV, as a mean over polarisations. The first transition at that point whose mean Kane energy is 1 eV or more lies 1.59 eV higher.", "Some polarisation reaches 1 per μm at 6.54 eV, and at 6.64 eV all of them do, a spread of 0.09 eV. The first polarisation lies along b and the last at 31° from c, 90° apart.", "Up to 14 eV, the mean ε₂, smoothed, has 5 peaks, of which the lowest in energy and the most prominent are 1.8 at 7.1 eV, 5.2 at 8.2 eV, 3.1 at 11.2 eV and 3.2 at 12.6 eV."]}, "run_times": {"this_property": ["HSE06 single point with band energies (26 atoms, 16 k-points, bands at 6 k-points): 43 s on 16 vCPUs (AMD EPYC).", "r²SCAN+rVV10 single point with independent-particle optics, 2 runs (26 atoms, 60 k-points): 20 s (1 k-point for the optics, 59 empty bands) and 5.0 min (88 empty bands) on 16 vCPUs (AMD EPYC).", "Together these used 97 vCPU-minutes."]}}